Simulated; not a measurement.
{"formula": "LaV0.25As0.75O4", "space_group": "P2_1/c", "property": "random alloy", "of": {"alloy": "LaV1-xAsxO4", "x": 0.75}, "method": {"name": "r²SCAN on a special quasirandom cell of 120 atoms, at 0 K and without the entropy of mixing; the gap is HSE06's without spin–orbit coupling, self-consistent on one k-point, plus what a dense mesh adds in the end members, and with degenerate band edges averaged", "program": "The DFT code, and icet 4.0 for the arrangement"}, "notes": ["In our tests two codes' mixing energies differed by up to 1.3 meV per atom, which here would be 0.04 eV in the interaction parameter.", "The distances are means over each shared site's 4 nearest atoms.", "Coordinates of k are in the reciprocal axes of the conventional cell."], "caution": "Some of these results are doubtful; see the notes after them.", "structure": {"cell": {"a": 6.763, "b": 7.247, "c": 8.436, "beta": 126.17}, "sites": [["La", "4e", 0.1814, 0.1547, 0.2814], [{"V": 0.25, "As": 0.75}, "4e", 0.3102, 0.6636, 0.1965], ["O", "4e", 0.1075, 0.6589, 0.6112], ["O", "4e", 0.1797, 0.002, 0.7489], ["O", "4e", 0.3418, 0.6079, 0.0176], ["O", "4e", 0.3972, 0.2156, 0.1193]], "relaxed_in": "r²SCAN", "starting_structure": "one between the relaxed LaVO4 and LaAsO4, both begun in the structure of LaVO4, which is a measured one from the Crystallography Open Database"}, "values": {"band_gap_eV": 5.4, "band_gap_with_spin_orbit_eV": 5.4, "gap_type": null, "bowing_at_this_x_eV": null, "end_members_gaps_in_this_structure_eV": {"LaVO4": 5.15, "LaAsO4": 6.35}, "mixing_energy_meV_per_atom": -0.1, "interaction_parameter_eV_per_shared_site": -0.002, "formation_energy_eV_per_atom": -2.775, "density_g_per_cm3": 5.41, "volume_Å3_per_atom": 13.91, "volume_above_vegards_law_percent": 0.0, "mean_nearest_neighbour_distances_Å": {"V–O": 1.71, "As–O": 1.69}}, "ground_state": {"method": "r²SCAN", "program": "dft", "energy_above_hull_meV_per_atom": 2}, "notes_on_the_results": {"notes": ["The conduction bottom has only 32% of its weight at Γ, unlike an end member's, so the gap counts as neither direct nor indirect. It may be narrower in a larger cell.", "The bowing has no value, since a band edge is unlike the end members'. Taken as they stand, the gaps would give 3.58 eV.", "That figure is of the gap from zone-boundary point k = (0.5, 0, 0) to Γ, which is 5.23 eV in LaVO4 and 6.35 in LaAsO4.", "The structure is the supercell's average, in LaVO4's symmetry, and the atoms lie up to 0.06 Å from its sites. A learned potential took the relaxation's first steps, and DFT finished it.", "The formation energy is relative to double hcp La, black As (not its usual form), bcc V and O₂ molecules.", "The LaVO₄ on the hull lies 10 meV per atom below a measured form, which is in space group P2_1/c (COD 2300278)."], "on_the_method": {"known_error": "In our tests on 35 oxides of early transition metals to which it gave over 4 eV, HSE06's gap was always wider than the measured one, mostly an edge of absorption, by 1.0 eV on average."}}, "run_times": {"this_property": ["The learned potential PET-OMat, first guess at the structure, which DFT may not use (24 atoms): 13 s on 4 vCPUs (AMD EPYC).", "r²SCAN single point, 2 runs (24 atoms): 12 s (36 k-points, spin-polarised) and 12 s (120 k-points) on 16 vCPUs (AMD EPYC).", "r²SCAN relaxation (24 atoms, 36 k-points, 6 steps): 10 s on 16 vCPUs (AMD EPYC).", "r²SCAN single point with band energies, 2 runs (24 atoms, 36 k-points): 10 s (bands at 46 k-points) and 13 s (bands at 90 k-points) on 16 vCPUs (AMD EPYC).", "The learned potential PET-MAD, first guess at the structure, which DFT may not use (24 atoms): 11 s on 4 vCPUs (Intel Xeon).", "r²SCAN single point, 2 runs (24 atoms): 15 s (36 k-points, spin-polarised) and 17 s (126 k-points) on 16 vCPUs (Intel Xeon).", "r²SCAN single point, 3 runs (24 atoms): from 16 s (40 k-points) to 46 s (36 k-points, spin-polarised) on 4 vCPUs (Intel Xeon), summing to 1.7 min.", "r²SCAN relaxation, 4 runs: from 6 s (24 atoms, 3×3×3 k-mesh, 7 steps) to 67 s (120 atoms, 2×2×2 k-mesh, 6 steps) on 16 vCPUs, summing to 94 s.", "r²SCAN single point with band energies, 3 runs: from 12 s (24 atoms, 36 k-points, bands at 21 k-points) to 63 s (120 atoms, 1 k-point, bands at 5 k-points) on 16 vCPUs (Intel Xeon), summing to 1.7 min.", "r²SCAN single point with band energies, 2 runs (24 atoms, 5 k-points, bands at 4 k-points): 9 to 17 s each on 4 vCPUs (Intel Xeon).", "The learned potential PET-MAD, relaxations of the shaken end members, with the choice of their supercell (120 atoms): 42 s on 4 vCPUs (Intel Xeon).", "HSE06 single point with band energies, 4 runs (24 atoms, bands at 4 k-points): from 30 s (20 k-points) to 59 s (5 k-points) on 16 vCPUs (Intel Xeon), summing to 2.9 min.", "icet and the learned potential PET-MAD, search for a special quasirandom structure, and its relaxation to start DFT from (120 atoms): 45 s on 4 vCPUs (Intel Xeon).", "r²SCAN+SOC single point with band energies, 2 runs (24 atoms, 5 k-points, bands at 4 k-points): 6 to 11 s each on 16 vCPUs.", "HSE06 single point with unfolded bands (120 atoms, 1 k-point, bands at 4 k-points): 35 min on 16 vCPUs (AMD EPYC).", "Together these used 12 vCPU-hours.", "Its runs, timed or not, include those on its pure end members."]}}